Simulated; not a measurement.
{"formula": "Ca4Pd2Au3", "space_group": "P-3m1", "property": "plasma frequency and Fermi velocity", "method": {"name": "r²SCAN", "program": "The DFT code and BoltzTraP2 26.3.1", "known_error": "In our tests on 28 metals, its plasma frequencies missed the measured ones by 13% in the median and were mostly too high, most of all in the magnets Fe and FeSn, at 1.7 and 2.6 times the measured."}, "notes": ["BoltzTraP2 interpolated the bands from 2356 irreducible k-points. The sums over the Fermi surface are at 300 K, without spin–orbit coupling. The plasma frequency is Drude's, unscreened. All electrons are taken to have one mean free path λ, which isn't calculated. Correlations that make electrons heavier are left out."], "structure": {"cell": {"a": 4.877, "c": 9.62}, "sites": [["Ca", "2c", 0, 0, 0.3322], ["Ca", "2d", "1/3", "2/3", 0.1133], ["Pd", "2d", "1/3", "2/3", 0.7938], ["Au", "1a", 0, 0, 0], ["Au", "2d", "1/3", "2/3", 0.4969]], "relaxed_in": "r²SCAN", "starting_structure": "a calculated one from the Alexandria database"}, "values": {"plasma_frequency_eV": 3.8, "rms_fermi_velocity_1e5_m_per_s": 5.82, "resistivity_times_mean_free_path_1e-16_ohm_m2": 20.8, "lowest_plasma_frequency_eV": 3.67, "highest_plasma_frequency_eV": 3.87, "resistivity_times_mean_free_path_along_best_axis_1e-16_ohm_m2": 19.9, "resistivity_times_mean_free_path_along_worst_axis_1e-16_ohm_m2": 22.8}, "ground_state": {"method": "r²SCAN", "program": "dft", "energy_above_hull_meV_per_atom": 113, "magnetic_order": "none"}, "notes_on_the_results": {"notes": ["The plasma frequency is 3.87 eV in the ab plane and 3.67 along c, with a root mean square of 3.80. On their own k-mesh, these sums have 0.36 states per eV and atom at the Fermi level.", "The resistivity times λ is 19.9 × 10⁻¹⁶ Ω m² in the ab plane and 22.8 along c, with a harmonic mean of 20.8."]}, "run_times": {"this_property": ["r²SCAN single point with band energies (9 atoms, 243 k-points, bands at 54 k-points): 22 s on 4 vCPUs (Intel Xeon).", "r²SCAN single point with band energies, 9 runs (9 atoms, 243 k-points): from 7 s (bands at 119 k-points) to 41 s (bands at 1,178 k-points) on 16 vCPUs, summing to 2.4 min.", "BoltzTraP2, band interpolation and Boltzmann transport, 5 runs (9 atoms, 6 bands): from 5 s (54 irreducible k-points) to 32 s (2,356 irreducible k-points) on 4 vCPUs (Intel Xeon), summing to 54 s.", "Together these used 43 vCPU-minutes."]}}